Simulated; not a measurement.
{"formula": "Mg2Pt2Sn", "space_group": "Immm", "property": "relaxed structure and formation energy", "method": {"name": "r²SCAN", "program": "our DFT code", "known_error": "On alloys and other crystals with few anions or none in our tests, it missed measured formation enthalpies by 0.05 eV per atom and volumes by 1.5% on average. Its competing phases and elements may have used any of our builds. Put on one zero, their energies agreed within 0.13 meV per atom in nine of ten, but about one magnetic run in fifty ended in another state."}, "notes": ["A learned potential took the relaxation's first steps, and DFT finished it. No distortion of lower symmetry was looked for, except any that an order of spins or orbitals brings, so the crystal may be unstable against one.", "The values with spin–orbit coupling rest on a further run, with no atom moved. All the others leave it out. In our tests on six compounds, our DFT code and VASP differed by 0.01 eV per atom on average in the coupling's effect on the formation energy.", "The hull is built from a list of measured and predicted phases of these elements, in the same method. Most of those were relaxed by a learned potential and then loosely by DFT, which in a few left the potential's cell as it was.", "In our tests the cohesive energies of 22 transition metals missed by 0.4 eV per atom on average, and a compound carries its elements' errors in proportion.", "The states at the Fermi level are averaged over about 0.1 eV.", "The formation energy is relative to hcp Mg, fcc Pt and grey Sn.", "r²SCAN puts grey tin, the reference for Sn, about 0.1 eV per atom too far below white tin, the metal (against the real difference in Mehl et al., arXiv:2010.07168). So a metal's formation energy can be about 0.1 eV too high for each Sn atom, as our fit to measured intermetallics also finds, with a wide scatter. That changes its energy above the hull only where elemental Sn is a competing phase."], "structure": {"cell": {"a": 4.367, "b": 5.573, "c": 7.695}, "sites": [["Mg", "4i", 0, 0, 0.3079], ["Pt", "4g", 0, 0.2653, 0], ["Sn", "2b", 0, 0.5, 0.5]], "relaxed_in": "r²SCAN", "before_relaxation": {"source": "a guess, made by putting other elements into a known structure and scaling its cell", "space_group": "Immm", "cell": {"a": 4.287, "b": 5.418, "c": 7.852}, "sites": [["Mg", "4i", 0, 0, 0.3054], ["Pt", "4g", 0, 0.2722, 0], ["Sn", "2b", 0, 0.5, 0.5]]}}, "values": {"formation_energy_eV_per_atom": -0.69, "energy_above_hull_meV_per_atom": 114, "cohesive_energy_eV_per_atom": 4.3, "band_gap_eV": 0.0, "states_at_fermi_level_per_eV_per_atom": 0.35, "unenhanced_sommerfeld_coefficient_mJ_per_K2_per_mol_of_atoms": 0.82, "density_g_per_cm3": 9.89, "volume_Å3_per_atom": 18.73, "magnetic_order": "none", "formation_energy_with_spin_orbit_eV_per_atom": -0.661, "band_gap_with_spin_orbit_eV": 0.0, "states_at_fermi_level_with_spin_orbit_per_eV_per_atom": 0.35, "dimensions_of_bonding": 3, "is_polar": false, "nearest_neighbours_Å": {"Pt–Pt": 2.62, "Pt–Sn": 2.64, "Mg–Pt": 2.79}, "neighbours": {"Mg": "6 Pt (2 at 2.79 and 4 at 2.94 Å), 1 Mg at 2.96 Å and 4 Sn (2 at 3.15 and 2 at 3.22 Å)", "Pt": "2 Pt at 2.62 and 2.96 Å, 2 Sn at 2.64 Å and 6 Mg (2 at 2.79 and 4 at 2.94 Å)", "Sn": "4 Pt at 2.64 Å and 8 Mg (4 at 3.15 and 4 at 3.22 Å) [distorted icosahedron]"}, "lowest_mixture_of_other_formulas": [{"formula": "MgPtSn", "space_group": "F-43m", "share_of_atoms": 0.6, "formation_energy_eV_per_atom": -0.731, "structure_is_from": "OQMD"}, {"formula": "MgPt", "space_group": "P4/mmm", "share_of_atoms": 0.4, "formation_energy_eV_per_atom": -0.912, "structure_is_by_analogy": true}], "energy_above_that_mixture_meV_per_atom": 114}, "notes_on_the_results": {"notes": ["Another structure of this formula, one from our own calculations in space group P3m1, lies 91 meV per atom below the crystal. That structure has a formation energy of −0.780 eV per atom and 18.7 Å³ per atom, and is listed with 5 atoms in its primitive cell. On its own mesh of k-points, that structure's gap is zero in r²SCAN.", "No lower state came from starting with parallel spins."]}, "run_times": {"relaxation_and_ground_state": ["The learned potential PET-MAD, first guess at the structure, which DFT may not use (5 atoms): 14 s on 4 vCPUs (AMD EPYC).", "Our DFT code, r²SCAN single point, 5 runs (5 atoms): from 5 s (96 k-points, spin-polarised) to 11 s (1,152 k-points) on 4 vCPUs (AMD EPYC), summing to 39 s.", "Our DFT code, r²SCAN relaxation (5 atoms, 576 k-points, 6 steps): 16 s on 4 vCPUs (AMD EPYC).", "Our DFT code, r²SCAN single point with band energies (5 atoms, 576 k-points, bands at 356 k-points): 16 s on 4 vCPUs (AMD EPYC).", "Our DFT code, r²SCAN single point with density of states (5 atoms, 256 k-points, 2,048-point k-mesh for the density of states): 13 s on 4 vCPUs (AMD EPYC).", "Our DFT code, r²SCAN+SOC single point with density of states (5 atoms, 256 k-points, 2,048-point k-mesh for the density of states): 12 s on 16 vCPUs (AMD EPYC).", "Together these used 9.7 vCPU-minutes."]}}